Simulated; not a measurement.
{"material": "amorphous Ta₉₀Si₁₀ oxide", "family": "optical oxide films and glasses", "design": {"base": "Ta", "second": "Si", "second_percent": 10, "third": null, "third_percent": 0, "fourth": null, "fourth_percent": 0}, "nominal_atomic_percent": {"O": 71.01, "Si": 2.9, "Ta": 26.09}, "method": "One cell of this glass, which learned potentials quenched from the melt and DFT then relaxed. One cell's values scatter about the glass's. Springs kept the hot anions from pairing. So fast a quench leaves more disorder than a real glass has, and the composition may really crystallise or unmix. VASP then calculated the cells in r²SCAN+rVV10 at one k-point, without spin. A cell counts as relaxed if no force is over 0.15 eV/Å. A learned potential proposes how the ions follow a strain or a field, and directions in which it slides are pinned. That can leave one cell's modulus a fifth too high. The moduli are Voigt's averages, an upper bound. Neighbours are counted within 1.32 times the cation's usual distance to its three nearest anions, and their means are over the cations. The mean bond length averages each kind of bond's median. The formation energy is from the elements' crystals and molecules, whose runs had their own cutoff and k-meshes, with no correction. The electrons' responses are plain r²SCAN's. The spectrum is of independent electrons on a finer mesh, with the empty bands raised by HSE06's shift. Tauc's line is fitted where α is 30,000 to 200,000 per cm, and no gap is given where it ends well below the cells' lowest transitions. The index is at 633 nm, from ε∞ in a finite field, with that spectrum's dispersion.", "check_against_measurements": {"summary": "Against measurements on dense films and bulk glasses of oxides and oxynitrides, this method's mean error, and its root-mean-square error in a change, were: density 1% low and 5% (45 cases); Young's modulus 18% low and 21% (29 cases); index 1% high and 3% (34 cases); dielectric constant κ 3% low and 37% (76 cases); Tauc gap 13% low and 23% (31 cases, and 1 with no value). Over amorphous materials of all sorts, they were 1% high and 2% for 50 bond lengths, and 1% high and 13% for 53 coordination numbers. No formation energy or thermal conductivity was compared.", "properties": {"density": {"bar": "met", "least_change_taken_as_resolved": "12%"}, "Young's modulus": {"bar": "missed, with an error in a change of 21% (23% among films), against a bar of 11% and 64% for predicting no change", "least_change_taken_as_resolved": "26%"}, "refractive index": {"bar": "missed, with an error in a change of 4.1% among films, against a bar of 3.5% and 19% for predicting no change", "least_change_taken_as_resolved": "7%"}, "dielectric constant κ": {"bar": "missed, with an error in a change of 37% (45% among films), against a bar of 15% and 90% for predicting no change", "least_change_taken_as_resolved": "57%"}, "Tauc gap": {"bar": "missed, with an error in a change of 23%, against a bar of 9% and 39% for predicting no change", "least_change_taken_as_resolved": "26%"}, "mean bond length": {"bar": "missed, with an error in a change of 2.7% among films, against a bar of 2% and 22% for predicting no change", "least_change_taken_as_resolved": "4%"}, "mean coordination number": {"bar": "missed, with an error in a change of 13% (15% among films), against a bar of 10% and 69% for predicting no change", "least_change_taken_as_resolved": "17%"}}}, "atoms_in_the_cell": {"O": 71, "Si": 3, "Ta": 26}, "density_g_per_cm3": 6.668, "youngs_modulus_gpa": 70.933, "mean_coordination": 5.207, "mean_bond_length_angstrom": 1.912, "formation_energy_ev_per_atom": -2.998, "bulk_modulus_gpa": 41.893, "shear_modulus_gpa": 29.123, "failures": [], "structure_from_the_learned_potential": {"cubic_cell_side_angstrom": 11.392, "positions_angstrom": {"O": [[0.324, 8.015, 2.152], [0.545, 0.805, 4.103], [8.071, 3.875, 1.696], [5.723, 10.438, 5.9], [11.036, 10.376, 6.06], [0.95, 6.18, 4.246], [6.506, 1.071, 4.419], [11.236, 2.8, 5.535], [8.318, 8.9, 7.603], [2.996, 3.5, 8.358], [7.843, 6.296, 3.596], [8.268, 6.346, 11.194], [3.455, 5.398, 10.721], [0.281, 0.62, 0.558], [10.865, 7.402, 7.559], [10.386, 2.882, 11.121], [2.912, 7.041, 2.09], [2.911, 9.935, 6.459], [1.181, 9.802, 10.767], [4.094, 1.298, 9.741], [8.126, 3.535, 5.091], [9.517, 1.726, 2.386], [6.066, 3.881, 3.718], [1.349, 4.076, 10.414], [1.557, 9.369, 4.105], [3.493, 9.754, 9.035], [9.831, 10.253, 11.302], [1.279, 1.255, 9.75], [1.981, 3.808, 4.244], [6.452, 10.934, 11.254], [5.894, 5.893, 6.834], [9.687, 8.262, 5.236], [9.595, 1.093, 6.693], [3.367, 7.936, 4.856], [8.83, 8.286, 2.251], [1.299, 1.13, 7.176], [5.679, 9.009, 2.714], [7.469, 1.898, 9.63], [10.87, 9.915, 8.664], [6.539, 7.197, 9.388], [5.494, 2.013, 0.336], [4.128, 5.528, 4.727], [8.425, 6.192, 7.549], [7.092, 2.091, 7.111], [3.796, 10.844, 0.7], [10.604, 10.444, 2.465], [3.971, 2.03, 3.071], [10.527, 5.295, 5.896], [0.397, 2.817, 1.85], [5.896, 11.029, 8.639], [9.92, 0.932, 9.325], [4.611, 3.01, 5.571], [10.239, 5.65, 9.686], [10.484, 7.734, 11.232], [0.728, 5.047, 8.036], [2.034, 7.188, 9.611], [5.673, 0.038, 2.196], [3.936, 10.485, 4.056], [5.04, 8.278, 7.262], [10.387, 5.333, 0.919], [3.988, 4.575, 2.093], [6.748, 8.522, 0.241], [3.159, 6.028, 7.468], [10.055, 4.306, 3.35], [7.689, 9.986, 4.029], [2.667, 2.133, 0.674], [4.066, 8.285, 0.179], [6.95, 7.844, 5.541], [5.872, 6.136, 0.5], [3.918, 0.758, 7.253], [9.504, 3.649, 8.032]], "Si": [[2.955, 9.553, 4.919], [9.868, 6.267, 11.097], [6.867, 7.071, 10.977]], "Ta": [[2.66, 8.789, 10.316], [4.201, 1.244, 1.376], [0.08, 4.374, 4.61], [11.355, 0.865, 5.954], [3.818, 3.774, 3.942], [0.993, 2.485, 11.282], [5.423, 9.701, 0.992], [2.79, 1.661, 8.424], [9.937, 3.539, 1.394], [1.663, 7.598, 3.356], [8.199, 8.171, 4.196], [11.055, 11.054, 10.155], [10.139, 9.023, 7.105], [10.234, 8.936, 1.316], [5.978, 0.895, 10.1], [7.825, 4.48, 3.476], [10.221, 5.525, 7.797], [6.99, 7.396, 7.515], [6.45, 2.582, 5.424], [8.773, 1.992, 8.157], [4.064, 5.999, 0.924], [11.108, 0.839, 2.408], [4.627, 10.313, 7.394], [2.248, 5.227, 9.043], [4.307, 6.671, 6.21], [5.892, 10.639, 3.967]]}}, "structure_relaxed_by_dft": {"cubic_cell_side_angstrom": 11.385, "positions_angstrom": {"O": [[0.374, 8.069, 2.078], [0.602, 0.738, 4.091], [8.027, 3.889, 1.656], [5.698, 10.437, 5.908], [11.066, 10.339, 6.037], [0.892, 6.164, 4.125], [6.504, 1.101, 4.43], [11.105, 2.731, 5.366], [8.31, 8.88, 7.598], [3.022, 3.531, 8.322], [7.725, 6.315, 3.563], [8.279, 6.307, 11.189], [3.516, 5.37, 10.689], [0.257, 0.631, 0.566], [10.869, 7.39, 7.526], [10.381, 2.87, 11.117], [2.938, 7.039, 2.06], [2.909, 9.952, 6.42], [1.164, 9.785, 10.811], [4.097, 1.353, 9.743], [8.095, 3.588, 5.093], [9.504, 1.753, 2.408], [6.022, 3.867, 3.71], [1.394, 4.065, 10.417], [1.557, 9.368, 4.077], [3.454, 9.755, 9.043], [9.801, 10.262, 11.282], [1.292, 1.239, 9.761], [1.969, 3.791, 4.277], [6.448, 10.916, 11.244], [5.896, 5.885, 6.829], [9.622, 8.231, 5.222], [9.57, 1.034, 6.699], [3.379, 7.94, 4.832], [8.838, 8.27, 2.254], [1.261, 1.213, 7.16], [5.8, 8.981, 2.758], [7.478, 1.902, 9.644], [10.849, 9.913, 8.649], [6.54, 7.173, 9.397], [5.485, 2.009, 0.376], [4.101, 5.52, 4.728], [8.43, 6.175, 7.533], [7.093, 2.111, 7.125], [3.8, 10.782, 0.721], [10.542, 10.461, 2.462], [3.96, 1.994, 3.108], [10.588, 5.25, 5.901], [0.385, 2.846, 1.867], [5.856, 11.043, 8.656], [9.94, 0.947, 9.334], [4.588, 3.02, 5.602], [10.247, 5.633, 9.68], [10.462, 7.742, 11.2], [0.75, 5.058, 8.046], [2.056, 7.186, 9.664], [5.695, 0.014, 2.194], [3.959, 10.465, 4.0], [5.049, 8.287, 7.295], [10.419, 5.327, 0.92], [3.965, 4.538, 2.101], [6.801, 8.51, 0.256], [3.173, 6.073, 7.47], [9.964, 4.352, 3.327], [7.743, 10.043, 4.081], [2.653, 2.061, 0.707], [4.123, 8.274, 0.187], [6.885, 7.861, 5.54], [5.893, 6.129, 0.535], [3.885, 0.762, 7.265], [9.543, 3.629, 8.007]], "Si": [[2.961, 9.558, 4.878], [9.882, 6.257, 11.094], [6.886, 7.049, 10.985]], "Ta": [[2.671, 8.797, 10.366], [4.202, 1.2, 1.413], [0.054, 4.356, 4.545], [11.339, 0.85, 5.928], [3.81, 3.754, 3.957], [0.992, 2.488, 11.298], [5.465, 9.667, 1.018], [2.772, 1.692, 8.428], [9.89, 3.542, 1.389], [1.67, 7.6, 3.317], [8.133, 8.185, 4.174], [11.06, 11.037, 10.154], [10.135, 9.008, 7.082], [10.227, 8.945, 1.302], [5.971, 0.917, 10.122], [7.782, 4.499, 3.449], [10.223, 5.507, 7.796], [6.986, 7.393, 7.522], [6.441, 2.616, 5.447], [8.783, 1.979, 8.161], [4.083, 5.963, 0.926], [11.098, 0.849, 2.424], [4.593, 10.305, 7.415], [2.281, 5.24, 9.036], [4.321, 6.689, 6.187], [5.928, 10.657, 4.0]]}}, "run_times": ["melt and quench on the learned potential PET-MAD-S 1.6, 6 runs (100 atoms): 4,510 to 5,282 s each on 4 vCPUs (AMD EPYC, Intel Xeon).", "r²SCAN+rVV10 relaxation in VASP, 6 runs (100 atoms): 278 to 1,186 s each on 16 vCPUs (AMD EPYC, Intel Xeon).", "r²SCAN response to a field in VASP, 4 runs (100 atoms): 1,185 to 2,287 s each on 16 vCPUs (AMD EPYC, Intel Xeon).", "r²SCAN response to a field in VASP (again, by damped steps, as the Born charges had missed their sum rule), 4 runs (100 atoms): 3,144 to 5,110 s each on 16 vCPUs (AMD EPYC).", "r²SCAN+rVV10 force constants in VASP, 4 runs (100 atoms): 480 to 802 s each on 16 vCPUs (AMD EPYC, Intel Xeon).", "r²SCAN+rVV10 elastic constants in VASP, 6 runs (100 atoms): 805 to 1,186 s each on 16 vCPUs (AMD EPYC, Intel Xeon).", "HSE06 levels in VASP, 4 runs (100 atoms): 197 to 273 s each on 16 vCPUs (AMD EPYC, Intel Xeon).", "r²SCAN optical spectrum in VASP, 4 runs (100 atoms): 574 to 977 s each on 16 vCPUs (AMD EPYC)."]}